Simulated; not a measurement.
{"formula": "Ba2LaF8", "space_group": "I4/mmm", "property": "relaxed structure and formation energy", "method": {"name": "r²SCAN", "program": "dft", "known_error": "On oxides and halides in our tests, it missed measured formation enthalpies by 0.07 eV per atom and volumes by 1% on average. Its competing phases and elements may have used any of our builds. Put on one zero, their energies agreed within 0.13 meV per atom in nine of ten, but about one magnetic run in fifty ended in another state."}, "notes": ["The hull is built from a list of measured and predicted phases of these elements, in the same method. Most of those were relaxed by a learned potential and then loosely by DFT, which in a few left the potential's cell as it was.", "The states at the Fermi level are averaged over about 0.1 eV.", "A label such as F1 counts that element's sites, in the structure's order.", "The formation energy is relative to bcc Ba, double hcp La and F₂ molecules.", "Our list of phases has no other structure of this formula, so none was compared.", "r²SCAN can give a metal moments that are too large, or that the real one lacks, and can choose the wrong order."], "caution": "Some of these results are doubtful; see the notes after them.", "values": {"formation_energy_eV_per_atom": -3.882, "energy_above_hull_meV_per_atom": 54, "cohesive_energy_eV_per_atom": 5.25, "band_gap_eV": 0.0, "states_at_fermi_level_per_eV_per_atom": 0.5, "unenhanced_sommerfeld_coefficient_mJ_per_K2_per_mol_of_atoms": 1.17, "density_g_per_cm3": 5.52, "volume_Å3_per_atom": 15.46, "magnetic_order": "ferromagnetic", "kind_of_order_is_decided_in_this_method": true, "net_moment_μB_per_formula_unit": 1.0, "dimensions_of_bonding": 3, "is_polar": false, "nearest_neighbours_Å": {"La–F": 2.44, "Ba–F": 2.65, "F–F": 2.73}, "neighbours": {"Ba": "12 F (4 at 2.65, 4 at 2.88 and 4 at 2.94 Å) [BaF₁₂ cuboctahedron; 1 more F at 3.52 Å]", "La": "10 F (8 at 2.44 and 2 at 3.07 Å)", "F1": "4 Ba at 2.65 Å", "F2": "8 F (4 at 2.73 and 4 at 2.79 Å), 4 Ba at 2.94 Å and 1 La at 3.07 Å", "F3": "2 La at 2.44 Å (116° apart) and 2 Ba at 2.88 Å"}, "lowest_mixture_of_other_formulas": [{"formula": "Ba4La3F17", "space_group": "P1", "share_of_atoms": 0.727, "formation_energy_eV_per_atom": -4.361, "structure_is_by_analogy": true}, {"formula": "BaF2", "space_group": "Fm-3m", "share_of_atoms": 0.182, "formation_energy_eV_per_atom": -4.183, "structure_is_from": "the Materials Project"}, {"formula": "F2", "space_group": "C2/c", "share_of_atoms": 0.091, "formation_energy_eV_per_atom": -0.048, "structure_is_from": "the Materials Project"}], "energy_above_that_mixture_meV_per_atom": 54}, "structure": {"cell": {"a": 4.148, "c": 19.766}, "sites": [["Ba", "4e", 0, 0, 0.3337], ["La", "2a", 0, 0, 0], ["F", "4d", 0, 0.5, 0.25], ["F", "4e", 0, 0, 0.1555], ["F", "8g", 0, 0.5, 0.0654]], "relaxed_in": "r²SCAN", "before_relaxation": {"source": "a calculated one from the Alexandria database", "space_group": "I4/mmm", "cell": {"a": 4.163, "c": 20.405}, "sites": [["Ba", "4e", 0, 0, 0.3343], ["La", "2a", 0, 0, 0], ["F", "4d", 0, 0.5, 0.25], ["F", "4e", 0, 0, 0.1539], ["F", "8g", 0, 0.5, 0.0637]]}}, "notes_on_the_results": {"notes": ["DFT reaches this structure both by itself and after a learned potential has taken the relaxation's first steps. No distortion of lower symmetry was looked for, except any that an order of spins or orbitals brings, so the crystal may be unstable against one.", "Through its 12 F, Ba shares faces with 4 Ba and 4 La, edges with 4 Ba, and corners with 4 Ba. Through its 10 F, La shares faces with 8 Ba, and edges with 4 La.", "A distortion to a lower symmetry strains the crystal by up to 2.1% and shifts atoms by up to 0.09 Å, which is averaged out in the structure that is given. Before that averaging, F2 has 8 F at 2.59 to 2.91 Å.", "Its Fermi level lies about 0.2 eV below a gap of about 6.1 eV, with 1 hole between them for every 11 atoms. The crystal's carriers and moments are those of holes in its anions' p bands. A functional without exact exchange spreads such holes too far, and so can a hybrid on the same symmetric structure. A real crystal would probably trap them, on single anions or in bonds between two, and not be a magnetic metal."]}, "run_times": {"relaxation_and_ground_state": ["The learned potential PET-MAD, first guess at the structure, which DFT may not use (11 atoms): 12 s on 4 vCPUs (AMD EPYC).", "r²SCAN single point, 6 runs (11 atoms): from 8 s (243 k-points, light settings) to 20 s (243 k-points, spin-polarised, light settings) on 4 vCPUs (AMD EPYC), summing to 69 s.", "r²SCAN single point, 15 runs (spin-polarised): from 8 s (22 atoms, 100 k-points, light settings) to 31 s (11 atoms, 576 k-points) on 16 vCPUs, summing to 3.8 min.", "r²SCAN relaxation, 4 runs (spin-polarised): from 10 s (11 atoms, 100 k-points, 5 steps) to 41 s (22 atoms, 135 k-points, 11 steps) on 16 vCPUs (AMD EPYC), summing to 1.8 min.", "r²SCAN single point with band energies, 2 runs (11 atoms, 576 k-points, spin-polarised): 18 s (bands at 350 k-points) and 22 s (bands at 55 k-points) on 16 vCPUs (AMD EPYC).", "Together these used 1.8 vCPU-hours."]}}